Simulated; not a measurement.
{"material": "amorphous Ge₁₅Sb₁₂Se₄₇Te₂₆", "nominal_atomic_percent": {"Ge": 15.0, "Sb": 12.0, "Se": 47.0, "Te": 26.0}, "how_its_cells_were_made": "A learned potential (a NEP) cooled 6 melts of about 100 atoms (starting temperature 1200 K) at 0.7 K/ps, under 0.3 GPa, and another, PET-MAD, annealed them. VASP, in r²SCAN+rVV10 without spin, then relaxed each glass's atoms and volume at 0 K. The melts were cooled under a load, which was chosen to bring six trial glasses near their measured densities. So fast a quench leaves more disorder than a real glass has, and the composition may really crystallise or unmix.", "cell": "Number 3 of 6. One cell's values scatter about the glass's.", "atoms_in_the_cell": {"Ge": 15, "Sb": 12, "Se": 47, "Te": 26}, "structure": {"method": "A learned potential's quench, last relaxed in r²SCAN+rVV10 by our DFT code.", "cubic_cell_side_angstrom": 14.76, "positions_angstrom": {"Ge": [[0.82, 3.41, 8.21], [0.56, 0.81, 2.32], [9.12, 7.01, 1.86], [12.86, 12.65, 2.14], [0.97, 12.13, 7.66], [12.12, 1.29, 0.9], [8.8, 4.38, 10.73], [11.29, 13.84, 11.39], [13.47, 10.7, 5.19], [11.16, 6.61, 9.36], [11.71, 4.72, 1.13], [13.77, 0.42, 8.8], [4.89, 12.44, 11.28], [1.16, 0.61, 6.03], [14.05, 8.34, 11.08]], "Sb": [[4.58, 13.39, 3.73], [13.05, 11.13, 12.83], [1.14, 6.38, 6.71], [13.78, 8.34, 2.94], [5.41, 9.16, 1.08], [14.71, 7.63, 14.41], [2.91, 10.12, 13.42], [9.38, 13.5, 6.78], [7.58, 6.62, 13.3], [5.06, 11.58, 8.06], [7.58, 0.01, 10.71], [10.92, 3.18, 7.94]], "Se": [[4.41, 10.85, 4.34], [7.08, 13.2, 2.82], [0.64, 10.13, 3.96], [6.53, 13.37, 12.69], [0.42, 13.27, 1.75], [10.57, 5.71, 7.27], [1.81, 2.01, 0.63], [5.05, 14.2, 6.16], [4.18, 11.39, 0.52], [13.27, 1.75, 2.93], [8.08, 3.81, 12.89], [12.35, 8.46, 12.71], [11.11, 4.91, 11.03], [12.46, 10.5, 1.3], [13.37, 7.37, 9.01], [5.49, 10.32, 10.44], [2.6, 12.31, 12.03], [14.36, 4.3, 6.38], [12.23, 8.67, 4.98], [9.65, 0.51, 12.29], [9.18, 9.34, 2.37], [13.42, 14.06, 12.35], [1.05, 7.08, 12.13], [13.62, 11.05, 7.52], [1.99, 5.31, 8.97], [2.58, 10.53, 8.24], [3.12, 5.47, 5.2], [9.79, 5.91, 3.87], [10.29, 2.81, 1.05], [10.7, 6.63, 0.15], [1.96, 1.59, 4.06], [10.74, 11.54, 11.55], [7.04, 6.17, 1.15], [12.07, 5.41, 3.4], [13.6, 0.85, 6.45], [2.48, 1.77, 7.64], [0.67, 10.2, 14.66], [11.52, 14.52, 9.07], [14.19, 2.5, 9.92], [8.52, 2.82, 8.96], [0.78, 13.73, 9.42], [14.63, 10.59, 10.77], [6.47, 10.16, 3.33], [12.36, 12.7, 4.46], [11.2, 13.87, 0.93], [1.66, 13.1, 5.61], [4.57, 13.79, 9.37]], "Te": [[7.42, 0.66, 5.99], [4.1, 4.56, 14.28], [5.13, 3.87, 9.99], [10.18, 2.1, 5.45], [9.47, 10.84, 5.69], [9.7, 10.4, 0.11], [7.43, 0.63, 1.6], [4.76, 6.74, 12.82], [8.02, 8.85, 6.94], [13.98, 4.39, 0.06], [7.23, 4.92, 5.88], [6.67, 7.48, 4.76], [4.52, 1.24, 1.13], [7.58, 3.0, 3.42], [8.34, 12.46, 9.15], [2.39, 6.85, 1.28], [5.34, 2.59, 12.41], [4.76, 3.94, 6.6], [9.46, 8.45, 10.08], [2.81, 1.5, 11.65], [4.85, 3.27, 3.07], [2.27, 14.57, 13.73], [7.21, 9.67, 13.68], [0.78, 5.87, 3.33], [7.39, 6.51, 9.96], [13.42, 1.88, 13.49]]}}, "density": {"method": "The volume that VASP's r²SCAN+rVV10 gave after the learned potential's quench.", "known_error": "It was about 4% under the measured density in 32 chalcogenide glasses and films.", "g_per_cm3": 4.95}, "thermal_conductivity": {"method": "Calculated by the harmonic theory of Allen and Feldman, in r²SCAN+rVV10 without spin, by our plane-wave PAW DFT code. That relaxed the cell's atoms again at its volume, to 0.003 eV/Å, and found its force constants by perturbation theory, at 300 eV and Γ. They were interpolated to 4×4×4 wavevectors. The long-ranged forces of the Born charges are left out in this cell, where the filled and empty levels at that k-point, which may be a defect's, lie within 0.5 eV, and the levels there are smeared by 0.05 eV. A mode's diffusivity sums its couplings to the others by the heat flux, and we gave that sum's delta function a Gaussian's standard deviation of 0.33 meV, which is four spacings of the lower half of the modes. The modes have Bose–Einstein statistics, and the structure is frozen at every temperature. Anharmonicity, the long free paths of sound waves, any electrons' heat and a film's interfaces are left out.", "known_error": "It usually reads low, and it failed its check on changes. For about 35 chalcogenide glasses and films at room temperature, it gave a median of about 0.75 of the measured value, and 0.6 to 1.15 for eight in ten. Most bulk selenides read about 0.7, as did Ge₂Sb₂Te₅, the best-measured film, while one laboratory's films and two Te-rich glasses mostly read high. It followed the changes among bulk Ge–Ga–Se glasses, but among like tellurides it did worse than assuming none. Other temperatures are unchecked, and many such glasses soften or crystallise below 600 K.", "cautions": ["Some of these results are doubtful; see the notes after them."], "at_300_k_w_per_m_k": 0.135, "along_x_y_and_z_at_300_k_w_per_m_k": [0.13, 0.149, 0.125], "by_temperature_w_per_m_k": {"100 K": 0.125, "150 K": 0.131, "200 K": 0.133, "250 K": 0.134, "300 K": 0.135, "400 K": 0.135, "500 K": 0.136, "600 K": 0.136}, "notes_on_the_results": {"cautions": ["In this cell, some interpolated modes away from Γ are imaginary, and are left out."]}}, "run_times": ["r²SCAN+rVV10 relaxation, perturbation theory and Allen–Feldman sums in our DFT code (100 atoms): 1,073 s on 16 vCPUs (AMD EPYC)."]}